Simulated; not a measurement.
{"series": "Guests in place of Ni at the coincidence interface of Pnma NiSi(010) with Ta-terminated WC-type TaN(0001)", "what_changes": "the guest", "about": "These values are gathered from the members' own records, and the series may have further members that aren't given here. A pair of members is compared in the methods that have both. The methods disagree on it if two put it in opposite orders, each by more than any stated margin, and it's otherwise too close to tell if one is within that margin. Signs are counted likewise. A percentage is null where the mean size is within the margin. Agreement between methods doesn't show that they're right.", "quantities": [{"quantity": "segregation energy, in eV: the guest's lowest form at the interface less its lowest in the bulk, so negative where it's bound", "methods_and_checks": ["r²SCAN relaxations, from a learned potential's search, with the other methods as single points on those structures, scaled to their own lattices. They're at 0 K, with one guest in a small periodic cell. A guest is kept to its named sort of site, in the bulk too, though it may prefer another. In our tests on 6 cases at interfaces, twice the area moved the lowest segregation energy by 0.04 eV on average (8% of the mean size, and at most 0.11 eV), and the change in the work of separation by 0.07 eV on average (8% of the mean size, and at most 0.18 eV). Harder searches on other potentials found a form over 0.05 eV lower, in the bulk or at the interface, in none of 20 random cases, and on the faces in 4 of 20. None of those tests had a compound wire or SiO2. Too few measurements could be compared to pass or fail our segregation energies at interfaces. Against the only one, a loosely measured enthalpy at Al's interface with Al₂O₃, r²SCAN bound the guest too weakly, by 57% of the measured size. The clean interface already has Si near a site of the crystal's Ni (1.1 Å from the plane). Sites here are named by their atoms in the clean cell. So a guest or vacancy in such an atom's place is really on the other sublattice, and its binding includes that antisite's removal, while the other element in its place restores the crystal's order."], "members": [{"member": "Al in place of Ni", "r²SCAN": -1.85, "PBEsol": -1.83, "RPBE": -1.65}, {"member": "Si in place of Ni", "r²SCAN": -2.39, "PBEsol": -2.36, "RPBE": -2.13}, {"member": "P in place of Ni", "r²SCAN": -2.65, "PBEsol": -2.61, "RPBE": -2.3}, {"member": "S in place of Ni", "r²SCAN": -2.71, "PBEsol": -2.65, "RPBE": -2.47}, {"member": "Cl in place of Ni", "r²SCAN": -3.18, "PBEsol": -3.16, "RPBE": -2.89}, {"member": "Cu in place of Ni", "r²SCAN": -0.7, "PBEsol": -0.67, "RPBE": -0.64}], "agreement": {"margin": 0.05, "all methods": {"on_each_member's_sign": {"agree": 6, "disagree": 0}, "on_each_pair's_order": {"agree": 14, "disagree": 0, "too_close_to_tell": 1}}, "PBEsol against r²SCAN": {"on_each_member's_sign": {"agree": 6, "disagree": 0}, "on_each_pair's_order": {"agree": 14, "disagree": 0, "too_close_to_tell": 1}, "mean_difference": 0.0333, "mean_absolute_difference_as_percent_of_the_mean_size": 1.5, "mean_absolute_difference_in_changes_between_members_as_percent_of_their_mean_size": 1.7}, "RPBE against r²SCAN": {"on_each_member's_sign": {"agree": 6, "disagree": 0}, "on_each_pair's_order": {"agree": 15, "disagree": 0}, "mean_difference": 0.233, "mean_absolute_difference_as_percent_of_the_mean_size": 10.4, "mean_absolute_difference_in_changes_between_members_as_percent_of_their_mean_size": 11.4}}}, {"quantity": "change in the ideal work of separation, in eV for each guest, when the interface is parted into two free faces, with the guest on the face of the wire", "methods_and_checks": ["r²SCAN relaxations, from a learned potential's search, with the other methods as single points on those structures, scaled to their own lattices. They're at 0 K, with one guest in a small periodic cell. A guest is kept to its named sort of site, in the bulk too, though it may prefer another. In our tests on 6 cases at interfaces, twice the area moved the lowest segregation energy by 0.04 eV on average (8% of the mean size, and at most 0.11 eV), and the change in the work of separation by 0.07 eV on average (8% of the mean size, and at most 0.18 eV). Harder searches on other potentials found a form over 0.05 eV lower, in the bulk or at the interface, in none of 20 random cases, and on the faces in 4 of 20. None of those tests had a compound wire or SiO2. This sort missed its lab check, of the sign of a guest's effect on adhesion. With the guest in the lowest form that counted on either face, r²SCAN (in some cases r²SCAN+rVV10) had the right sign in 12 of 13 cases where it lowers a measured adhesion, and in 6 of 11 where it raises one (3 of 11 before we found values on oxides' faces unsound, and stopped counting them). With the guest kept on the wire's face those were 9 of 13 and 9 of 11. Most of the measurements are loose, and a bare face can be far more reactive than a real one. The clean interface already has Si near a site of the crystal's Ni (1.1 Å from the plane). Sites here are named by their atoms in the clean cell. So a guest or vacancy in such an atom's place is really on the other sublattice, and its binding includes that antisite's removal, while the other element in its place restores the crystal's order."], "members": [{"member": "Al in place of Ni", "note": "In r²SCAN, on the faces, the cell without the guest is magnetic, which may be an artefact. The clean NiSi parts more easily within itself, so this isn't where the joint would break, and its own atoms may also gain by staying on the other face.", "r²SCAN": -0.58, "RPBE": -0.42}, {"member": "Si in place of Ni", "note": "In r²SCAN, on the faces, the cell without the guest is magnetic, which may be an artefact. The clean NiSi parts more easily within itself, so this isn't where the joint would break, and its own atoms may also gain by staying on the other face.", "r²SCAN": -0.59, "PBEsol": -0.46, "RPBE": -0.48}, {"member": "P in place of Ni", "note": "In r²SCAN, on the faces, the cell without the guest is magnetic, which may be an artefact. The clean NiSi parts more easily within itself, so this isn't where the joint would break, and its own atoms may also gain by staying on the other face.", "r²SCAN": -1.55, "PBEsol": -1.28, "RPBE": -1.37}, {"member": "S in place of Ni", "note": "In r²SCAN, on the faces, the cell without the guest is magnetic, which may be an artefact. The clean NiSi parts more easily within itself, so this isn't where the joint would break, and its own atoms may also gain by staying on the other face.", "r²SCAN": -2.55, "PBEsol": -2.28, "RPBE": -2.23}, {"member": "Cl in place of Ni", "note": "In r²SCAN, on the faces, the cell without the guest is magnetic, which may be an artefact. The clean NiSi parts more easily within itself, so this isn't where the joint would break, and its own atoms may also gain by staying on the other face.", "r²SCAN": -3.95, "PBEsol": -3.57, "RPBE": -3.76}, {"member": "Cu in place of Ni", "note": "In r²SCAN, on the faces, the cell without the guest is magnetic, which may be an artefact. The clean NiSi parts more easily within itself, so this isn't where the joint would break, and its own atoms may also gain by staying on the other face.", "r²SCAN": -0.24, "PBEsol": -0.26, "RPBE": -0.26}]}, {"quantity": "change in the ideal work of separation, in eV for each guest, when the interface is parted into two free faces, with the guest on the face of the other material", "methods_and_checks": ["r²SCAN relaxations, from a learned potential's search, with the other methods as single points on those structures, scaled to their own lattices. They're at 0 K, with one guest in a small periodic cell. A guest is kept to its named sort of site, in the bulk too, though it may prefer another. In our tests on 6 cases at interfaces, twice the area moved the lowest segregation energy by 0.04 eV on average (8% of the mean size, and at most 0.11 eV), and the change in the work of separation by 0.07 eV on average (8% of the mean size, and at most 0.18 eV). Harder searches on other potentials found a form over 0.05 eV lower, in the bulk or at the interface, in none of 20 random cases, and on the faces in 4 of 20. None of those tests had a compound wire or SiO2. This sort missed its lab check, of the sign of a guest's effect on adhesion. With the guest in the lowest form that counted on either face, r²SCAN (in some cases r²SCAN+rVV10) had the right sign in 12 of 13 cases where it lowers a measured adhesion, and in 6 of 11 where it raises one (3 of 11 before we found values on oxides' faces unsound, and stopped counting them). With the guest kept on the wire's face those were 9 of 13 and 9 of 11. Most of the measurements are loose, and a bare face can be far more reactive than a real one. The clean interface already has Si near a site of the crystal's Ni (1.1 Å from the plane). Sites here are named by their atoms in the clean cell. So a guest or vacancy in such an atom's place is really on the other sublattice, and its binding includes that antisite's removal, while the other element in its place restores the crystal's order."], "members": [{"member": "Al in place of Ni", "note": "In r²SCAN, on the faces, the cell without the guest is magnetic, which may be an artefact. The clean NiSi parts more easily within itself, so this isn't where the joint would break, and its own atoms may also gain by staying on the other face.", "r²SCAN": -0.51, "PBEsol": -0.33}, {"member": "Si in place of Ni", "note": "In r²SCAN, on the faces, the cell without the guest is magnetic, which may be an artefact. The clean NiSi parts more easily within itself, so this isn't where the joint would break, and its own atoms may also gain by staying on the other face.", "r²SCAN": -1.0, "PBEsol": -0.78}, {"member": "P in place of Ni", "note": "In r²SCAN, on the faces, the cell without the guest is magnetic, which may be an artefact. The clean NiSi parts more easily within itself, so this isn't where the joint would break, and its own atoms may also gain by staying on the other face.", "r²SCAN": -2.83, "PBEsol": -2.47, "RPBE": -2.71}, {"member": "S in place of Ni", "note": "In r²SCAN, on the faces, the cell without the guest is magnetic, which may be an artefact. The clean NiSi parts more easily within itself, so this isn't where the joint would break, and its own atoms may also gain by staying on the other face.", "r²SCAN": -4.59, "PBEsol": -4.23, "RPBE": -4.26}, {"member": "Cl in place of Ni", "note": "In r²SCAN, on the faces, the cell without the guest is magnetic, which may be an artefact. The clean NiSi parts more easily within itself, so this isn't where the joint would break, and its own atoms may also gain by staying on the other face.", "r²SCAN": -5.33, "PBEsol": -5.02, "RPBE": -4.95}, {"member": "Cu in place of Ni", "note": "In r²SCAN, on the faces, the cell without the guest is magnetic, which may be an artefact. The clean NiSi parts more easily within itself, so this isn't where the joint would break, and its own atoms may also gain by staying on the other face.", "r²SCAN": -0.4, "PBEsol": -0.37}]}]}